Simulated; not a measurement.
{"formula": "Fe4ZnAl", "space_group": "Cmcm", "property": "orbital make-up of the electronic states", "method": {"name": "r²SCAN, with Löwdin's projections of the states", "program": "our DFT code", "known_error": "In our tests on 61 crystals, our DFT code and VASP agreed within 0.05 eV on a centre and 1 point on a share nine times in ten, but another choice of orbitals often changes a share by 10 to 60% of itself, and typically moves a centre by 0.1 eV, or by 0.3 for an early metal's d and 0.7 for a metal's p."}, "notes": ["Our DFT code projects the states on free atoms' orbitals, made orthogonal by Löwdin's method, and our own script averages over energy, so counts and shares are approximate.", "A shell's centre is the mean energy of the middle 80% of its filled states, over all its element's atoms, and its marks are the means around their 10% and 90% points. Its count includes its share of the bonds, so a formally empty shell has one too.", "In our tests against measurement (in arXiv:1505.05245 and arXiv:2007.11150), r²SCAN put the d states of Zn and Cd 1.6 to 3.2 eV too high.", "Energies are from the Fermi level, and states are counted down to −12 eV, or −17 for Zn 3d and Al 3p. A shell may have gaps between its marks, so its centre is a mean and needn't be a level. Weight in a distant band can pull a mark far out, and the centre too.", "Densities of states are of both spins, and are converged to about 5%, except beside narrow peaks and in dips. Those at the Fermi level are averaged over about 0.1 eV, so beside a steep edge they take in its tail.", "The rest of the states lies in shells that aren't named, such as most elements' outer s, or in no orbital, as between the atoms. Most metals' empty p shells aren't projected on, so their neighbours' counts and shares take in part of that weight.", "The remaining notes are on the crystal's structure and ground state.", "r²SCAN puts the magnetic metals Cr, Fe and Co too low in energy beside many of their compounds, so one that has been made can seem unstable, most of all where that element is among its competing phases.", "r²SCAN can give a metal moments that are too large, or that the real one lacks, and can choose the wrong order."], "structure": {"cell": {"a": 4.109, "b": 12.249, "c": 5.879}, "sites": [["Fe", "4c", 0, 0.174, 0.25], ["Fe", "4c", 0, 0.5014, 0.25], ["Fe", "8f", 0, 0.3397, -0.0001], ["Zn", "4a", 0, 0, 0], ["Al", "4c", 0, 0.825, 0.25]], "relaxed_in": "r²SCAN", "starting_structure": "a calculated one from the Alexandria database"}, "values": {"filled_shells": {"Fe 3d": {"electrons_per_atom": 6.8, "centre_eV": -2.54, "lower_mark_eV": -4.5, "upper_mark_eV": -0.9}, "Zn 3d": {"electrons_per_atom": 9.9, "centre_eV": -7.63, "lower_mark_eV": -7.9, "upper_mark_eV": -7.1}, "Al 3p": {"electrons_per_atom": 2.9, "centre_eV": -3.79, "lower_mark_eV": -7.1, "upper_mark_eV": -1.0}}, "states_at_the_fermi_level_per_eV_per_atom": 0.43, "mean_states_per_eV_per_atom_in_ranges_from_the_fermi_level": {"−1.5 to 0 eV": 0.89, "−0.3 to 0 eV": 0.47, "0 to 0.3 eV": 0.41, "0 to 1.5 eV": 0.52}, "shares_at_the_fermi_level_percent": {"Fe 3d": 70, "Al 3p": 10, "Zn 3d": 1, "the rest": 19}, "states_at_the_fermi_level_per_eV_per_atom_of_its_element": {"Fe 3d": 0.45, "Zn 3d": 0.015, "Al 3p": 0.27}}, "ground_state": {"method": "r²SCAN", "program": "our DFT code", "energy_above_hull_meV_per_atom": 36, "magnetic_order": "ferromagnetic"}, "notes_on_the_results": {"notes": ["Within 1.5 eV of the Fermi level the density of states, per eV and atom and averaged over about 0.1 eV, is highest (1.39) at −1.45 eV. Within 1.5 eV of the Fermi level it is lowest (0.39) at +0.20 eV."]}, "run_times": {"this_property": ["Our DFT code, r²SCAN single point with density of states (12 atoms, 486 k-points, 3,179-point k-mesh for the density of states, spin-polarised): 2.0 min on 16 vCPUs (AMD EPYC)."]}}